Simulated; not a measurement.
{"formula": "Fe4Ir5Ga", "space_group": "P4/mmm", "property": "Bader charges", "method": {"name": "r²SCAN, with Bader's analysis of the density", "program": "our DFT code", "known_error": "In our tests on over 100 crystals, our DFT code's and VASP's mean charges of an element differed by 0.01 e in the median, and by about 0.3 e at most, in perchlorates, where our DFT code's match a calculation with all the electrons."}, "notes": ["A Bader charge is not an oxidation state: in a salt it's usually smaller, and in an alloy it also counts how the atoms share the space.", "Our own script averages the atoms' charges, and gives any maximum of the density on a bond between two like atoms of a non-metal or metalloid to those atoms.", "Electrons between the atoms, as in an electride, count as an atom's unless the density has a maximum there.", "The values leave out spin–orbit coupling.", "The remaining notes are on the crystal's structure and ground state.", "r²SCAN puts the magnetic metals Cr, Fe and Co too low in energy beside many of their compounds, so one that has been made can seem unstable, most of all where that element is among its competing phases.", "r²SCAN can give a metal moments that are too large, or that the real one lacks, and can choose the wrong order."], "caution": "The crystal's structure or ground state is in some doubt; see the notes after the results.", "values": {"mean_charges_e": {"Fe": 0.85, "Ir": -0.85, "Ga": 0.88}, "mean_basin_volumes_Å3": {"Fe": 9.2, "Ir": 17.7, "Ga": 9.6}}, "structure": {"cell": {"a": 2.998, "c": 14.997}, "sites": [["Fe", "2g", 0, 0, 0.0992], ["Fe", "2g", 0, 0, 0.2974], ["Ir", "1c", 0.5, 0.5, 0], ["Ir", "2h", 0.5, 0.5, 0.199], ["Ir", "2h", 0.5, 0.5, 0.4], ["Ga", "1b", 0, 0, 0.5]], "relaxed_in": "r²SCAN", "starting_structure": "a calculated one from the Alexandria database"}, "ground_state": {"method": "r²SCAN", "program": "our DFT code", "energy_above_hull_meV_per_atom": 14, "magnetic_order": "antiferromagnetic"}, "notes_on_the_results": {"notes": ["The remaining notes are on the crystal's structure and ground state.", "The crystal's relaxation moved far from the starting structure."]}, "run_times": {"this_property": ["Our DFT code, r²SCAN single point with Bader charges (20 atoms, 324 k-points, spin-polarised): 79 s on 16 vCPUs (Intel Xeon)."]}}